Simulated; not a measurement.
{"formula": "Co6Ge2Si", "space_group": "Amm2", "property": "magnetic moments under pressure", "method": {"name": "r²SCAN, from cells of slightly less and more volume with the shape and atoms relaxed, at 0 K", "program": "dft", "known_error": "In our tests of r²SCAN on three strongly magnetic metals, the net moment's fall with pressure was within 12% of the measured one in two of them, but three times too small in YFe₂, and in 29 crystals whose d ln m/d ln V was 1 or more, another meta-GGA found no magnetic order in half, and typically differed by a factor of two in the rest."}, "notes": ["The remaining notes are on the crystal's structure and ground state.", "r²SCAN puts the magnetic metals Cr, Fe and Co too low in energy beside many of their compounds, so one that has been made can seem unstable, most of all where that element is among its competing phases.", "r²SCAN can give a metal moments that are too large, or that the real one lacks, and can choose the wrong order."], "caution": "The crystal's structure or ground state is in some doubt; see the notes after the results.", "structure": {"cell": {"a": 2.722, "b": 11.279, "c": 6.668}, "sites": [["Co", "2a", 0, 0, 0], ["Co", "2b", 0.5, 0, 0.3145], ["Co", "4d", 0, 0.1255, 0.5405], ["Co", "4e", 0.5, 0.1831, 0.8803], ["Ge", "4d", 0, 0.1796, 0.1881], ["Si", "2b", 0.5, 0, 0.7184]], "relaxed_in": "r²SCAN", "starting_structure": "a calculated one from the Open Quantum Materials Database"}, "values": {"log_moment_slope_with_log_volume": 1.07, "hydrostatic_bulk_modulus_GPa": 191}, "ground_state": {"method": "r²SCAN", "program": "dft", "energy_above_hull_meV_per_atom": 99, "magnetic_order": "antiferromagnetic", "kind_of_order_is_decided_in_this_method": false}, "notes_on_the_results": {"notes": ["With 2% less and more volume (steps of 0.02 in ln V), and the shape and atoms relaxed, in the same magnetic order, the pressure changes by +4.01 and −3.62 GPa, which is a bulk modulus of 191 GPa. Each 1% of volume changes a by 0.50%, b by 0.29% and c by 0.22%.", "The integral of the spin density's size, which is 0.93 μB per atom, changes by −2.13% when squeezed and by +2.15% when stretched, so d ln m/d ln V is 1.07.", "The remaining notes are on the crystal's structure and ground state.", "The crystal's relaxation began in space group P-62m with 9 atoms in the primitive cell, and didn't keep that symmetry.", "The magnetic order is undecided, since the lowest states are too close to rank with confidence."]}, "run_times": {"this_property": ["r²SCAN relaxation in a fixed cell, 8 runs (18 atoms, 468 k-points, spin-polarised): from 70 s (2 steps) to 2.2 min (5 steps) on 16 vCPUs (AMD EPYC), summing to 14 min."]}}